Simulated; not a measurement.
{"formula": "ZnCl2", "space_group": "Pna2_1", "property": "band gap", "method": {"name": "HSE06, without phonons or spin–orbit coupling, but for the values that name the coupling", "program": "dft"}, "structure": {"cell": {"a": 6.367, "b": 7.518, "c": 6.055}, "sites": [["Zn", "4a", 0.0839, 0.125, 0], ["Cl", "4a", 0.0751, 0.1259, 0.3755], ["Cl", "4a", 0.0807, 0.6268, 0.3744]], "relaxed_in": "r²SCAN+rVV10", "starting_structure": "a calculated one from the Materials Project"}, "values": {"band_gap_eV": 5.59, "gap_type": "direct", "valence_top_at": "Γ", "conduction_bottom_at": "Γ", "least_direct_gap_eV": 5.59, "band_gap_with_spin_orbit_eV": 5.56}, "ground_state": {"method": "r²SCAN+rVV10", "program": "dft", "energy_above_hull_meV_per_atom": 0, "band_gap_eV": 4.61, "magnetic_order": "none"}, "notes_on_the_results": {"notes": ["The gap with spin–orbit coupling is HSE06's, less the 0.03 eV that the coupling takes from the gap in r²SCAN on this structure."], "on_the_method": {"known_error": "In our tests on ten ionic halides to which it gave 4 to 6 eV, HSE06 was 1.1 to 2.6 eV narrower than the measured band gap."}}, "run_times": {"this_property": ["HSE06 single point with band energies (12 atoms, 3×3×3 k-mesh, bands at 7 k-points): 15 s on 16 vCPUs (AMD EPYC).", "r²SCAN single point, 2 runs (12 atoms): 6 s (36 k-points) and 19 s (150 k-points) on 4 vCPUs (AMD EPYC).", "r²SCAN single point with band energies (12 atoms, 36 k-points, bands at 72 k-points): 11 s on 16 vCPUs (AMD EPYC).", "r²SCAN single point with band energies (12 atoms, 36 k-points, bands at 4 k-points): 10 s on 4 vCPUs (AMD EPYC).", "r²SCAN+SOC single point with band energies (12 atoms, 36 k-points, with a search for the band edges over many further k-points): 39 s on 16 vCPUs (AMD EPYC).", "Together these used 20 vCPU-minutes.", "Of these, the runs added for a study of the band edges with spin–orbit coupling (methods run: r²SCAN, r²SCAN+SOC) used 16 vCPU-minutes.", "A calculation may also rest on runs that weren't added for it."]}}